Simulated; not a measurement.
{"formula": "CaVF4", "space_group": "I4_1md", "property": "phonon spectrum", "method": {"name": "harmonic phonons by finite displacements in r²SCAN+U", "program": "The DFT code for the forces and phonopy 4.13 for the interpolation, with our own scripts for the force constants and sums", "known_error": "In our tests of r²SCAN on magnetic insulators, mostly with a U, the highest optical frequency at Γ, without any longitudinal shift, was typically 1% from the measured one and at worst 35% (17 crystals), and the entropy, which lacks the spins' part, up to 22% too low (4)."}, "notes": ["The force constants are from frozen waves at 4 distinct wavevectors, on a superlattice that is at least 12 Å across.", "The LO–TO splitting is from Born charges and ε∞ found by perturbation theory with PBEsol+U, on the crystal as relaxed in PBEsol+U, with a U of 2.4 eV on V, so the longitudinal modes and the highest frequency are less sure than the rest.", "The optical frequencies at Γ are without the shift of the longitudinal modes.", "The sums over the modes are given whether or not the crystal survives to each temperature, and leave out anharmonicity, thermal expansion and the spins' part.", "An instability between the calculated wavevectors could be missed, as could a weak one to a uniform strain.", "The Debye temperature is that of a Debye spectrum with the same mean frequency, and can lie far from the usual one, which rests on the sound waves.", "The dispersion's lines are in the reciprocal axes of the conventional cell, and run from Γ up to the wave that doubles the primitive cell. A point with * is interpolated, which is least sure for the lowest branches, and can make a real mode imaginary. At ζ = 0 the longitudinal modes have their shift for that direction.", "Wavevectors q are in the reciprocal axes of the conventional cell.", "The remaining notes are on the crystal's structure and ground state.", "In our tests on five chlorides and bromides, the gap in r²SCAN with a U was up to 1.5 eV too narrow. We have tested no fluoride, whose gap may be several eV too narrow.", "r²SCAN+U can choose the wrong magnetic order, or give one to a crystal that really has none."], "caution": "The crystal's structure or ground state is in some doubt; see the notes after the results.", "structure": {"cell": {"a": 7.058, "c": 6.789}, "sites": [["Ca", "4a", 0, 0, 0], ["V", "4a", 0, 0, 0.4988], ["F", "8b", 0, 0.1893, 0.2655], ["F", "8b", 0, 0.1988, 0.736]], "relaxed_in": "r²SCAN+U (U = 1 eV on V)", "starting_structure": "a calculated one from the Alexandria database"}, "values": {"has_imaginary_modes": false, "highest_frequency_cm-1": 531, "optical_frequencies_at_gamma_cm-1": [42, 74, 74, 138, 141, 145, 156, 156, 205, 205, 205, 213, 213, 276, 279, 287, 287, 300, 300, 332, 332, 340, 341, 363, 370, 370, 373, 378, 425, 425, 430, 459, 477], "highest_longitudinal_frequency_at_gamma_cm-1": 531, "frequencies_at_zone_boundary_cm-1": {"q = (0, 0, 1)": [41, 41, 99, 99, 121, 121, 139, 139, 146, 146, 151, 151, 163, 163, 200, 200, 284, 284, 290, 290, 325, 325, 343, 343, 345, 345, 368, 368, 373, 373, 426, 426, 431, 431, 479, 479], "q = (1/2, 0, 1/2)": [57, 82, 97, 98, 109, 118, 128, 140, 163, 167, 168, 175, 178, 184, 203, 231, 244, 255, 270, 281, 308, 310, 320, 332, 343, 358, 367, 371, 384, 390, 419, 424, 444, 456, 478, 496], "q = (1/2, 1/2, 0)": [90, 90, 94, 94, 117, 117, 138, 138, 150, 150, 166, 166, 176, 176, 209, 209, 258, 258, 294, 294, 320, 320, 327, 327, 341, 341, 368, 368, 383, 383, 407, 407, 439, 439, 508, 508]}, "dispersion_cm-1": {"(ζ, 0, 0)": {"ζ = 0": [0, 0, 0, 42, 74, 78, 138, 141, 145, 156, 180, 205, 205, 206, 213, 214, 276, 279, 287, 287, 300, 303, 332, 335, 340, 341, 363, 370, 373, 379, 385, 425, 430, 459, 477, 531], "ζ = 1/2*": [35, 66, 81, 98, 116, 119, 123, 137, 150, 152, 157, 171, 178, 194, 201, 206, 261, 283, 290, 306, 310, 318, 328, 332, 335, 346, 365, 370, 371, 382, 410, 422, 426, 454, 483, 513], "ζ = 1": [41, 41, 99, 99, 121, 121, 139, 139, 146, 146, 151, 151, 163, 163, 200, 200, 284, 284, 290, 290, 325, 325, 343, 343, 345, 345, 368, 368, 373, 373, 426, 426, 431, 431, 479, 479]}, "(ζ, ζ, 0)": {"ζ = 0": [0, 0, 0, 42, 74, 78, 138, 141, 145, 156, 180, 205, 205, 206, 213, 214, 276, 279, 287, 287, 300, 303, 332, 335, 340, 341, 363, 370, 373, 379, 385, 425, 430, 459, 477, 531], "ζ = 1/4*": [48, 65, 75, 86, 93, 96, 126, 139, 145, 153, 179, 187, 187, 194, 202, 213, 277, 284, 287, 292, 299, 306, 329, 330, 340, 344, 366, 370, 376, 383, 390, 423, 428, 454, 489, 524], "ζ = 1/2": [90, 90, 94, 94, 117, 117, 138, 138, 150, 150, 166, 166, 176, 176, 209, 209, 258, 258, 294, 294, 320, 320, 327, 327, 341, 341, 368, 368, 383, 383, 407, 407, 439, 439, 508, 508]}, "(0, 0, ζ)": {"ζ = 0": [0, 0, 0, 42, 74, 74, 138, 141, 145, 156, 156, 205, 205, 205, 213, 213, 276, 287, 287, 287, 300, 300, 332, 332, 340, 344, 370, 370, 373, 378, 425, 425, 430, 447, 477, 525], "ζ = 1/2*": [64, 64, 80, 80, 85, 130, 133, 133, 145, 160, 160, 160, 186, 195, 203, 228, 256, 256, 289, 289, 309, 309, 331, 331, 353, 359, 367, 367, 381, 382, 423, 423, 435, 447, 467, 507], "ζ = 1": [41, 41, 99, 99, 121, 121, 139, 139, 146, 146, 151, 151, 163, 163, 200, 200, 284, 284, 290, 290, 325, 325, 343, 343, 345, 345, 368, 368, 373, 373, 426, 426, 431, 431, 479, 479]}}, "density_of_states": {"bin_width_cm-1": 40, "percent_of_modes": [0, 4, 11, 13, 11, 5, 6, 10, 11, 11, 7, 5, 4, 0]}, "mean_frequency_cm-1": 265, "mean_frequency_by_element_cm-1": {"Ca": 243, "V": 251, "F": 274}, "debye_temperature_of_the_mean_frequency_K": 508, "widest_gap_cm-1": 0, "zero_point_energy_meV_per_atom": 49.2, "vibrational_free_energy_meV_per_atom": {"50 K": 49, "100 K": 47, "200 K": 35, "298 K": 14, "600 K": -90, "1000 K": -285}, "vibrational_entropy_J_per_K_mol_atoms": {"50 K": 1.7, "100 K": 6.4, "200 K": 16.4, "298 K": 24.3, "600 K": 40.4, "1000 K": 52.8}, "isochoric_heat_capacity_J_per_K_mol_atoms": {"50 K": 3.9, "100 K": 10.3, "200 K": 18.2, "298 K": 21.4, "600 K": 24.0, "1000 K": 24.6}, "isochoric_specific_heat_at_298_K_J_per_g_K": 0.768, "mean_on_site_force_constant_N_per_m": {"Ca": 172, "V": 230, "F": 102}, "rms_displacement_along_one_axis_at_298_K_Å": {"Ca": 0.1, "V": 0.085, "F": 0.123}, "rms_displacement_along_one_axis_at_0_K_Å": {"Ca": 0.049, "V": 0.043, "F": 0.067}, "rms_displacement_by_axis_at_298_K_Å": {"Ca": {"c": 0.085, "perpendicular to c": 0.106}, "V": {"c": 0.077, "perpendicular to c": 0.089}, "F": {"c": 0.101, "perpendicular to c": 0.133}}}, "ground_state": {"method": "r²SCAN+U", "program": "dft", "energy_above_hull_meV_per_atom": 55, "magnetic_order": "ferromagnetic", "kind_of_order_is_decided_in_this_method": false}, "notes_on_the_results": {"notes": ["The zone's boundary is listed only where a wave doubles the cell. The softest mode there has 45% of its kinetic energy on Ca, 36% on F and 19% on V, and moves the atoms mostly perpendicular to c. Ca moves furthest.", "The spectrum has no gap wider than 6 cm⁻¹.", "The forces are those of its calculated ferromagnetic order at 0 K.", "The remaining notes are on the crystal's structure and ground state.", "The crystal's relaxation began in space group Fdd2 with 12 atoms in the primitive cell, and ended within 0.03 Å of the higher symmetry of space group I4_1md.", "The magnetic order is undecided, since the lowest states are too close to rank with confidence.", "The gap depends on the order: in r²SCAN+U and on the same k-points, another state, with opposed spins and no net moment, has a gap that is 0.20 eV wider."]}, "run_times": {"this_property": ["r²SCAN+U single point (12 atoms, 6×6×6 k-mesh, spin-polarised): 37 s on 4 vCPUs (AMD EPYC).", "r²SCAN+U single point, 49 runs (spin-polarised): from 15 s (12 atoms, 6×6×6 k-mesh) to 61 s (24 atoms, 108 k-points) on 16 vCPUs (AMD EPYC), summing to 33 min.", "PBEsol+U single point (12 atoms, 4×4×4 k-mesh, spin-polarised): 13 s on 4 vCPUs (AMD EPYC).", "PBEsol+U relaxation (12 atoms, 4×4×4 k-mesh, spin-polarised, 6 steps): 19 s on 4 vCPUs (AMD EPYC).", "PBEsol+U relaxation (12 atoms, 6×6×6 k-mesh, spin-polarised, 2 steps): 12 s on 16 vCPUs (AMD EPYC).", "PBEsol+U single point with band energies (12 atoms, 6×6×6 k-mesh, bands at 67 k-points, spin-polarised): 20 s on 16 vCPUs (AMD EPYC).", "PBEsol+U single point with band energies (12 atoms, 6×6×6 k-mesh, bands at 18 k-points, spin-polarised): 24 s on 4 vCPUs (AMD EPYC).", "PBEsol+U DFPT permittivity and Born charges with their ground state (12 atoms, 105 k-points, further k-points of its own for the field's response, spin-polarised): 26 s on 16 vCPUs (AMD EPYC).", "phonopy, phonon spectrum and thermal properties from given force constants (12 atoms): 3 s on 4 vCPUs (AMD EPYC).", "phonopy, phonon density of states from given force constants (12 atoms): 2 s on 4 vCPUs (AMD EPYC).", "phonopy, phonon dispersion from given force constants (12 atoms): 2 s on 4 vCPUs (AMD EPYC).", "Together these used 9.2 vCPU-hours."]}}